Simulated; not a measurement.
{"formula": "BaMn2AsP", "space_group": "I4mm", "property": "band gap", "method": {"name": "HSE06, without phonons or spin–orbit coupling", "program": "dft", "known_error": "In our tests on 44 magnetic insulators of 3d metals, HSE06 missed the measured gap, mostly an edge of absorption, by 0.7 eV on average, and was usually too wide."}, "notes": ["HSE06's band edges were sought on its k-mesh, at points where the ground state's bands lie at or near their edges, and where its own levels pointed to a narrower gap. So a place that symmetry doesn't fix is usually taken from those bands, and is only rough.", "HSE06 can hold up moments and open a false gap in a compound that is really a metal, as many with one d electron or a mixed valence are.", "Coordinates of k are in the reciprocal axes of the conventional cell.", "The remaining notes are on the crystal's structure and ground state.", "r²SCAN can choose the wrong magnetic order, or give one to a crystal that really has none."], "values": {"band_gap_eV": 1.04, "gap_type": "indirect", "valence_top_at": "near k = (0.04, 0.04, 0)", "conduction_bottom_at": "zone-boundary point k = (0, 0, 1)", "least_direct_gap_eV": 1.19, "least_direct_gap_at": "zone-boundary point k = (0, 0, 1)"}, "structure": {"cell": {"a": 4.098, "c": 13.288}, "sites": [["Ba", "2a", 0, 0, 0], ["Mn", "4b", 0, 0.5, 0.2435], ["As", "2a", 0, 0, 0.3562], ["P", "2a", 0, 0, 0.6424]], "relaxed_in": "r²SCAN", "starting_structure": "a calculated one from the Open Quantum Materials Database"}, "ground_state": {"method": "r²SCAN", "program": "dft", "energy_above_hull_meV_per_atom": 3, "band_gap_eV": 0.53, "magnetic_order": "antiferromagnetic"}, "run_times": {"this_property": ["HSE06 single point with band energies (5 atoms, 75 k-points, bands at 6 k-points, spin-polarised): 18 s on 16 vCPUs (AMD EPYC)."]}}